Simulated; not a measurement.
{"formula": "LaPdSbO6", "space_group": "P-31c", "property": "Seebeck coefficient against doping and temperature", "of": {"carriers": "electrons"}, "method": {"name": "Boltzmann equation at a constant relaxation time, on r²SCAN's bands with spin–orbit coupling", "program": "The DFT code and BoltzTraP2 26.3.1", "known_error": "In our only tests with gaps over 1 eV in r²SCAN, on three oxides and TiCoSb, whose gaps reach 2.2 eV, it fell short of all 14 measured coefficients, typically by a third. Our checks add no k-points between the lines that a note describes, so a value can occasionally be off by several times what they show, above all where many bands cross near an edge, as in a supercell."}, "notes": ["Each mass is that of one parabolic band with as many electrons and the same conductivity or Seebeck coefficient.", "The values without an axis are for grains of all orientations side by side.", "While one sign of carrier conducts, the coefficient depends on how the relaxation time changes with energy, and not on its length. The second set of values has scattering in proportion to the density of states, which in doped crystals missed measurements by more, nearly always falling short, and sometimes had the wrong sign.", "Doping only moves the Fermi level in the static crystal's bands, which is crude at 10²¹ per cm³. Phonon drag and polarons are left out, and whether the crystal can be so doped or so heated isn't calculated.", "The remaining notes are on the crystal's structure and ground state.", "In our tests on compounds of Rh, Ir, Pd, Pt or Au with oxygen or a halogen, the gap in r²SCAN was typically 30 to 50% narrower than HSE06's, which may itself be too wide."], "caution": "Some of these results are doubtful; see the notes after them.", "values": {"net_doping_per_cm3": [1e+18, 1e+19, 1e+20, 1e+21], "seebeck_coefficient_microvolt_per_K": {"300 K": [-735, -537, -339, -142], "600 K": [-783, -585, -386, -185], "900 K": [-808, -609, -410, -210]}, "seebeck_coefficient_with_scattering_by_density_of_states_microvolt_per_K": {"300 K": [-727, -528, -330, -130], "600 K": [-766, -568, -369, -166], "900 K": [-789, -590, -392, -190]}, "seebeck_coefficient_by_axis_microvolt_per_K": {"a": {"300 K": [-743, -544, -346, -150], "600 K": [-788, -590, -391, -190], "900 K": [-810, -611, -412, -211]}, "c": {"300 K": [-715, -516, -317, -115], "600 K": [-764, -566, -368, null], "900 K": [null, null, null, null]}}, "conductivity_over_relaxation_time_1e18_per_ohm_m_s": {"300 K": [0.0096, 0.096, 0.96, 9.3], "600 K": [0.0081, 0.081, 0.81, 7.6], "900 K": [0.0064, 0.064, 0.64, 6.0]}, "conductivity_over_relaxation_time_by_axis_1e18_per_ohm_m_s": {"a": {"300 K": [0.011, 0.11, 1.1, 11], "600 K": [0.0095, 0.095, 0.95, 9.1], "900 K": [0.0076, 0.076, 0.76, 7.2]}, "c": {"300 K": [0.0076, 0.076, 0.75, 6.6], "600 K": [0.0054, 0.054, 0.53, null], "900 K": [null, null, null, null]}}, "fermi_level_above_the_conduction_band_bottom_eV": {"300 K": [-0.17, -0.11, -0.04, 0.03], "600 K": [-0.38, -0.26, -0.14, 0.0], "900 K": [-0.6, -0.43, -0.25, -0.05]}, "conductivity_mass_in_electron_masses": {"300 K": [2.9, 2.9, 2.9, 3.0], "600 K": [3.5, 3.5, 3.5, 3.7], "900 K": [4.4, 4.4, 4.4, 4.7]}, "seebeck_mass_in_electron_masses": {"300 K": [6.5, 6.5, 6.4, 5.6], "600 K": [4.7, 4.7, 4.7, 4.2], "900 K": [3.8, 3.8, 3.8, 3.5]}, "highest_power_factor_over_relaxation_time_1e10_W_per_m_K2_s": {"300 K": 19, "600 K": 26, "900 K": 26}, "doping_at_that_power_factor_per_cm3": {"300 K": 7e+20, "600 K": 1e+21, "900 K": 1e+21}, "seebeck_coefficient_at_that_power_factor_microvolt_per_K": {"300 K": -174, "600 K": -189, "900 K": -210}, "gap_of_these_bands_eV": 2.25}, "structure": {"cell": {"a": 5.232, "c": 10.473}, "sites": [["La", "2b", 0, 0, 0], ["Pd", "2c", "1/3", "2/3", 0.25], ["Sb", "2d", "2/3", "1/3", 0.25], ["O", "12i", 0.0012, 0.3673, 0.6446]], "relaxed_in": "r²SCAN", "starting_structure": "a guess, made by putting other elements into another crystal's structure, and relaxing or resizing it with learned potentials"}, "ground_state": {"method": "r²SCAN", "program": "dft", "energy_above_hull_meV_per_atom": 0, "magnetic_order": "none"}, "notes_on_the_results": {"notes": ["The bands have a gap of 2.25 eV, against a gap of 2.27 eV without spin–orbit coupling. r²SCAN puts empty f bands too low and filled ones too high, so these results would be unreliable if the narrow f bands of La lay near a band edge, which this calculation doesn't tell.", "Within 0.3 eV of their bottom, the conduction bands have minima at a point near k = (0.25, 0.24, 0.39) (2 valleys) and at a point near k = (0.67, −0.33, 0.11) (2 valleys, 0.07 eV higher). Here k is in the reciprocal axes of the conventional cell. Valleys with a barrier of under 15 meV between them count as one. Where two bands cross, the interpolation can make the crossing look like a valley.", "The sums count the calculated bands' states within 1.2 eV of the band edges, with BoltzTraP2's limit on the Fermi function's argument (fd._FD_XMAX) set to 60. For the second set, our script finds the mean squared velocity at each energy in bins of 0.005 meV, on up to eight randomly shifted k-meshes.", "BoltzTraP2 interpolated the bands from 100 k-points that symmetry leaves distinct, and misses further points near the edges by about 4 meV. The crystal's lattice planes lie up to 10.5 Å apart, so each k-point near a band edge was put on a line of 16 across the zone, at right angles to those planes. As a check, the sums were repeated with lines of half as many, and with a Fourier series that is smoother from one line to the next, each time with other random shifts. That changes the given tables of Seebeck coefficients and conductivities by 5% or less, with a coefficient's size taken as at least 86 μV/K and at most 500. Any that it changes by over 5%, or doesn't give, is null, as is an axis's coefficient wherever its conductivity is. So is any mass or power factor that rests on one, or itself changes by over 10%, or whose best doping isn't settled.", "The highest power factor is sought among the dopings of 10¹⁷ to 10²¹ per cm³ that give the coefficient the carriers' own sign, and leave the Fermi level within 0.5 eV of the gap. At 900 K it is still rising at one of those limits."]}, "run_times": {"this_property": ["r²SCAN+SOC single point with band energies, 2 runs (18 atoms, 48 k-points): 9 s (bands at 24 k-points) and 14 s (bands at 28 k-points) on 16 vCPUs (AMD EPYC).", "r²SCAN+SOC single point with band energies (18 atoms, 48 k-points, bands at 78 k-points): 3.8 min on 4 vCPUs (Intel Xeon).", "BoltzTraP2, band interpolation and Boltzmann transport, 3 runs (18 atoms, 16 bands): from 26 s (52 irreducible k-points) to 36 s (100 irreducible k-points) on 4 vCPUs (AMD EPYC), summing to 94 s.", "BoltzTraP2, band interpolation and search for valleys (18 atoms, 16 bands, 28 irreducible k-points): 2 s on 4 vCPUs (Intel Xeon).", "Together these used 28 vCPU-minutes."]}}